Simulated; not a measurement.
{"formula": "Tl3Sc(BO3)2", "space_group": "P-3m1", "property": "electric field gradients and quadrupole couplings", "method": {"name": "r²SCAN", "program": "dft", "known_error": "In our tests on 74 crystals, 83 quadrupole couplings of various elements lay typically 10% from the measured ones, and within 25% four times in five, though small ones can be far off."}, "notes": ["The gradients are for atoms at rest. Vzz is the tensor's principal value of largest size. A coupling is the size of eQVzz/h, for the isotope's tabulated quadrupole moment Q (Stone, IAEA, INDC(NDS)-0833, 2021). A site's number counts its element's sites in the structure's order.", "Spin–orbit coupling is left out, which can move the gradients at and beside Tl. In our tests it moved some heavy elements' by next to nothing, and Bi's in Bi₂Se₃ by over half.", "We haven't compared a gradient at Tl1 and Tl2 with measurement, so the known error doesn't cover it.", "The remaining notes are on the crystal's structure and ground state.", "The gap in r²SCAN is typically 20 to 30% too narrow, by our tests.", "With spin–orbit coupling a gap in r²SCAN is usually too narrow, so it needn't be nearer the real one than the gap without."], "caution": "Some of these results are doubtful; see the notes after them.", "values": {"sites": {"Tl1": {"Vzz_1e21_V_per_m2": -7.38, "asymmetry": 0.0}, "Tl2": {"Vzz_1e21_V_per_m2": 13.0, "asymmetry": 0.0}, "Sc": {"Vzz_1e21_V_per_m2": 0.36, "asymmetry": 0.0, "isotope": "45Sc", "quadrupole_coupling_size_MHz": 1.94, "highest_NQR_line_MHz": 0.415}, "B": {"Vzz_1e21_V_per_m2": 2.68, "asymmetry": 0.0, "Vzz_axis": "along c", "isotope": "11B", "quadrupole_coupling_size_MHz": 2.63, "highest_NQR_line_MHz": 1.32}, "O": {"Vzz_1e21_V_per_m2": -5.01, "asymmetry": 0.84, "isotope": "17O", "quadrupole_coupling_size_MHz": 3.1, "highest_NQR_line_MHz": 0.842}}}, "structure": {"cell": {"a": 5.307, "c": 7.316}, "sites": [["Tl", "1a", 0, 0, 0], ["Tl", "2d", "1/3", "2/3", 0.2143], ["Sc", "1b", 0, 0, 0.5], ["B", "2d", "1/3", "2/3", 0.6693], ["O", "6i", 0.1835, 0.8165, 0.6717]], "relaxed_in": "r²SCAN", "starting_structure": "a calculated one from the Alexandria database"}, "ground_state": {"method": "r²SCAN", "program": "dft", "energy_above_hull_meV_per_atom": 17, "magnetic_order": "none"}, "notes_on_the_results": {"notes": ["By Löwdin's projections, B's p orbital along the axis of Vzz holds 0.55 electrons, and the two across it 0.64 each on average. These counts move charge from anions to cations, so they compare only between sites with like neighbours, and to about 0.03 electron. In our tests an imbalance of under 0.2 electron followed the gradient poorly.", "Where the asymmetry is near 1, Vzz's sign and axis say little."]}, "run_times": {"this_property": ["r²SCAN single point with electric field gradients (12 atoms, 240 k-points): 16 s on 4 vCPUs (Intel Xeon).", "r²SCAN single point (12 atoms, 240 k-points): 16 s on 4 vCPUs (Intel Xeon).", "Together these used 2.1 vCPU-minutes."]}}